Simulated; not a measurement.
{"formula": "Pb3ZrTi2O9", "space_group": "Cm", "property": "point defect", "of": {"defect": "Nb on Zr's site"}, "method": {"name": "HSE06 supercell at one k-point, with the atoms held where r²SCAN left them after a search in PBEsol, and corrected for its size", "program": "VASP 6.6.1, with our DFT code for the band gap and the permittivities, and pydefect 0.10.1 for the correction"}, "notes": ["Charges from +1 to −1 were calculated, in a supercell of 90 atoms whose images lie 10.3 Å apart. There, at one mean-value k-point, away from Γ, VASP relaxed ten defect structures with PBEsol, and then, with r²SCAN, the best at each charge that the defect held. A relaxation stops, often at its first step in the second functional, once it is predicted to gain under 4 meV more in the first or 8 meV in the second, and that gain is counted. One that runs out of steps may have up to 50 meV left. The size correction (after Kumagai and Oba) uses a static permittivity of 22 to 172 by axis.", "Only the nearest neighbours are listed, so longer bonds may be left out.", "In such a compound of Pb and Ti, HSE06's gap may be too wide as well as too narrow, and the levels' depths err with it.", "The remaining notes are on the crystal's structure and ground state.", "The gap in r²SCAN is typically 20 to 30% too narrow, by our tests."], "caution": "Some of these results are doubtful; see the notes after them.", "structure": {"cell": {"a": 10.277, "b": 5.603, "c": 7.035, "beta": 85.87}, "sites": [["Pb", "2a", 0, 0, 0], ["Pb", "2a", 0.3346, 0, 0.3257], ["Pb", "2a", 0.6577, 0, 0.6918], ["Zr", "2a", 0.976, 0, 0.4957], ["Ti", "2a", 0.3055, 0, 0.8242], ["Ti", "2a", 0.6511, 0, 0.1651], ["O", "2a", 0.1192, 0, 0.6615], ["O", "2a", 0.4409, 0, -0.0332], ["O", "2a", 0.7878, 0, 0.3039], ["O", "4b", 0.0345, 0.2623, 0.297], ["O", "4b", 0.1962, 0.2527, -0.0254], ["O", "4b", 0.358, 0.2449, 0.6414]], "relaxed_in": "r²SCAN", "starting_structure": "a calculated one from the Materials Project"}, "values": {"host_band_gap_eV": 3.38, "stable_charges": [1, 0], "transition_levels": [{"charges": "+1/0", "above_valence_band_eV": 2.96, "below_conduction_band_eV": 0.42}]}, "ground_state": {"method": "r²SCAN", "program": "our DFT code", "energy_above_hull_meV_per_atom": 20, "magnetic_order": "none"}, "notes_on_the_results": {"notes": ["VASP then ran HSE06 on three of the defect's structures and on the perfect cell, with the atoms held. Those are the states that were stable in r²SCAN or might become so, with any other spin that lay lowest in PBEsol but that neither of the two could hold, and the hybrid hasn't tested any other charge. The valence-band top is the perfect cell's highest level, moved by r²SCAN's step from its k-point to the true top, and the gap of 3.4 eV is HSE06's by our DFT code. These values leave out spin–orbit coupling, which narrows the ground state's gap by 0.03 eV.", "As the Fermi level rises through the gap, the defect's charge goes from +1 to 0. (+1/0) lies 2.96 eV above the valence-band top and 0.42 eV below the conduction-band bottom. No negative state was found to be stable in the gap.", "Counting from the valence-band top, the study from r²SCAN's energies, in the same gap, has (+1/0) at 2.76 eV.", "At a charge of +1, it has 5 O at 1.84 to 2.02 Å, where Zr had 5 O at 1.94 to 2.09 Å. At a charge of 0, with one unpaired electron and 45% of the atoms' spin on one Nb, it has 5 O at 1.84 to 2.05 Å, where Zr had 5 O at 1.94 to 2.09 Å.", "Where Nb has a partly filled d or f shell, its levels are less sure, since its structures and spins come from semilocal functionals, and a hybrid too can misplace such a shell. At a charge of −1 the extra electrons spread widely from each of the search's usual starting structures that settled in PBEsol, whose conduction band lies too low. So four distorted starting structures were relaxed again at a k-point where that band lies 0.19 eV higher. None gave a settled structure with those electrons localised in the gap. A DX centre isn't ruled out."], "on_the_method": {"known_error": "Twenty donors' levels were 0.13 eV from measured ones on average, but the eight deeper than 0.1 eV were 0.3 off and the worst 1.2."}}, "run_times": {"this_property": ["Our DFT code, r²SCAN single point (15 atoms, 48 k-points): 14 s on 4 vCPUs (Intel Xeon).", "Our DFT code, HSE06 single point with band energies (15 atoms, 48 k-points, bands at 4 k-points): 63 s on 16 vCPUs (AMD EPYC).", "Our DFT code, r²SCAN single point with band energies (15 atoms, 90 k-points, bands at 4 k-points): 22 s on 4 vCPUs (Intel Xeon).", "Our DFT code, r²SCAN DFPT Γ-point phonons, permittivity and Born charges with their ground state (15 atoms, 48 k-points, further k-points of its own for the field's response): 40 s on 16 vCPUs (AMD EPYC).", "Our DFT code, r²SCAN DFPT Γ-point phonons with their ground state (15 atoms, 240 k-points): 98 s on 16 vCPUs (AMD EPYC).", "pydefect, finite-size charge corrections, 19 runs: 2 to 4 s each on 4 vCPUs (AMD EPYC), summing to 58 s.", "Its runs, timed or not, include those on the perfect crystal, and the semilocal search for the defect's structures."]}}